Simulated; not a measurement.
{"formula": "K2CO3", "space_group": "C2/c", "property": "point defect", "of": {"defect": "O vacancy", "site": ["O", "8f", 0.1719, 0.3959, 0.6872]}, "method": {"name": "HSE06 supercell at one k-point, with the atoms held where r²SCAN left them after a search in PBEsol, and corrected for its size", "program": "VASP 6.6.1, with our DFT code for the band gap and the permittivities, and pydefect 0.10.1 for the correction", "known_error": "Seven anion vacancies' levels were 0.5 eV from measured ones on average."}, "notes": ["The remaining notes are on the crystal's structure and ground state.", "The gap in r²SCAN is typically 20 to 30% too narrow, by our tests."], "caution": "Some of these results are doubtful; see the notes after them.", "structure": {"cell": {"a": 5.592, "b": 10.033, "c": 6.752, "beta": 100.83}, "sites": [["K", "4a", 0, 0, 0], ["K", "4e", 0, 0.3344, 0.25], ["C", "4e", 0, 0.6681, 0.25], ["O", "4e", 0, 0.7969, 0.25], ["O", "8f", 0.1719, 0.3959, 0.6872]], "relaxed_in": "r²SCAN", "starting_structure": "a calculated one from the Materials Project"}, "values": {"host_band_gap_eV": 5.79, "stable_charges": [2, 1, 0], "further_charges_may_be_stable": true, "transition_levels": [{"charges": "+2/+1", "above_valence_band_eV": 1.11, "below_conduction_band_eV": 4.68}, {"charges": "+1/0", "above_valence_band_eV": 2.32, "below_conduction_band_eV": 3.47}]}, "ground_state": {"method": "r²SCAN", "program": "our DFT code", "energy_above_hull_meV_per_atom": 0, "magnetic_order": "none"}, "notes_on_the_results": {"notes": ["Charges from +2 to 0 were calculated, in a supercell of 60 atoms whose images lie 9.5 Å apart. There, at one mean-value k-point, away from Γ, VASP relaxed six defect structures with PBEsol, and then, with r²SCAN, the best at each charge that the defect held. A relaxation stops, often at its first step in the second functional, once it is predicted to gain under 4 meV more in the first or 8 meV in the second, and that gain is counted. One that runs out of steps may have up to 50 meV left. The size correction (after Kumagai and Oba) uses a static permittivity of 5.9 to 7.9 by axis. Of two sites it is on the one that is lowest at a charge of +2, by 0.05 eV in PBEsol. Its other charges were started only there, and on another site its levels may differ.", "VASP then ran HSE06 on three of the defect's structures and on the perfect cell, with the atoms held. Those are the states that were stable in r²SCAN or might become so, and the hybrid hasn't tested any other charge. The valence-band top is the perfect cell's highest level, moved by r²SCAN's step from its k-point to the true top, and the gap of 5.8 eV is HSE06's by our DFT code.", "As the Fermi level rises through the gap, the defect's charge goes from +2 to +1, then 0. (+2/+1) lies 1.11 eV above the valence-band top and 4.68 eV below the conduction-band bottom. (+1/0) lies 2.32 eV above the valence-band top and 3.47 eV below the conduction-band bottom. No negative state was found to be stable in the gap.", "Counting from the valence-band top, the study from r²SCAN's energies, in the same gap, has (+2/+1) at 0.99 eV; (+1/0) at 2.28 eV.", "At a charge of +2, its nearest C (at first 1.29 Å away) moves about 0.15 Å outwards. At a charge of +1, with one unpaired electron and 93% of the atoms' spin on one C and two O, its nearest C (at first 1.29 Å away) moves about 0.1 Å inwards. At a charge of 0, its nearest C (at first 1.29 Å away) moves about 0.2 Å inwards.", "No run was made at a negative charge, since the search stops where PBEsol shows no level of the defect's own for more electrons, so such a state isn't ruled out.", "In the study in r²SCAN, the last hole at a charge of +2 is bound hardly more deeply, if at all, than one that traps itself in the perfect crystal, which gains 0.92 eV with its self-interaction avoided. So it may belong or pass to the host, and that charge may not be stable. HSE06 often makes so wide a gap too narrow, by a few tenths of an eV or, in the widest, by over 2 eV, so levels may lie further from one edge or both than is given, and one just inside the true gap may be missed.", "Another form of this crystal is 2 meV per atom lower, so this one may be unstable to a distortion that this supercell can't hold."]}, "run_times": {"this_property": ["Our DFT code, r²SCAN single point (12 atoms, 48 k-points): 5 s on 4 vCPUs (AMD EPYC).", "Our DFT code, HSE06 single point with band energies (12 atoms, 30 k-points, bands at 1 k-point): 27 s on 16 vCPUs (AMD EPYC).", "Our DFT code, r²SCAN single point with band energies (12 atoms, 108 k-points, bands at 4 k-points): 6 s on 4 vCPUs (AMD EPYC).", "Our DFT code, r²SCAN DFPT Γ-point phonons, permittivity and Born charges with their ground state (12 atoms, 48 k-points, further k-points of its own for the field's response): 20 s on 16 vCPUs (AMD EPYC).", "pydefect, finite-size charge corrections, 9 runs: 2 to 3 s each on 4 vCPUs (AMD EPYC), summing to 21 s.", "Its runs, timed or not, include those on the perfect crystal, and the semilocal search for the defect's structures."]}}